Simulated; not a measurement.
{"formula": "FeIn2PuO8", "space_group": "Cmmm", "property": "relaxed structure and formation energy", "method": {"name": "r²SCAN+U (U = 2.5 eV on Fe and 1 eV on Pu)", "program": "dft", "known_error": "On 18 oxides and halides of Np and Pu in our tests, each left out of the fit of its elements' energies, it missed measured formation enthalpies by 0.04 eV per atom on average, but, partly against estimated enthalpies, it put some halides 0.05 to 0.27 too low."}, "notes": ["A learned potential took the relaxation's first steps, and DFT finished it. No distortion of lower symmetry was looked for, except any that an order of spins or orbitals brings, so the crystal may be unstable against one.", "The values with spin–orbit coupling rest on a further run, with no atom moved and the spins started along c. All the others leave it out.", "The hull is built from a list of measured and predicted phases of these elements, in the same method. Most of those were relaxed by a learned potential and then loosely by DFT, which in a few left the potential's cell as it was.", "The energies of the metals with a U, and of O₂, F₂ and Cl₂, each have a shift that is fitted to measured formation enthalpies.", "The density takes Pu's mass number as 244.", "A label such as O1 counts that element's sites, in the structure's order.", "The formation energy is relative to Fe's fitted energy, tetragonal In, Pu's fitted energy and O₂'s fitted energy.", "Our list of phases has no other structure of this formula, so none was compared.", "The moments on plutonium are the spins alone, without the orbital moment, which opposes the spin and is usually as large or larger. The real moments on plutonium, and their order, may be quite different, or they may vanish.", "Plutonium has no stable isotope, so this crystal is radioactive.", "Its gap is called direct or indirect in the zone of the magnetic cell, which is twice as large as the crystal's primitive cell and folds its bands.", "The formation energy isn't corrected for spin–orbit coupling.", "In our tests on oxides, the gap in r²SCAN with a U missed measured ones by 0.5 eV on average, and was about as often too wide as too narrow.", "r²SCAN+U can choose the wrong magnetic order, or give one to a crystal that really has none."], "caution": "Some of these results are doubtful; see the notes after them.", "structure": {"cell": {"a": 6.703, "b": 7.013, "c": 6.457}, "sites": [["Fe", "2a", 0, 0, 0], ["In", "4l", 0, 0.5, 0.2381], ["Pu", "2d", 0, 0, 0.5], ["O", "4g", 0.2865, 0, 0], ["O", "4h", 0.3014, 0, 0.5], ["O", "8n", 0, 0.1826, 0.2615]], "relaxed_in": "r²SCAN+U (U = 2.5 eV on Fe and 1 eV on Pu)", "before_relaxation": {"source": "a calculated one from the Alexandria database", "space_group": "Cmmm", "cell": {"a": 6.801, "b": 7.139, "c": 6.494}, "sites": [["Fe", "2a", 0, 0, 0], ["In", "4l", 0, 0.5, 0.2385], ["Pu", "2d", 0, 0, 0.5], ["O", "4g", 0.2868, 0, 0], ["O", "4h", 0.3006, 0, 0.5], ["O", "8n", 0, 0.1813, 0.2622]]}}, "values": {"formation_energy_eV_per_atom": -1.919, "energy_above_hull_meV_per_atom": 147, "band_gap_eV": 1.1, "gap_is_direct": false, "least_direct_gap_eV": 1.12, "density_g_per_cm3": 7.19, "volume_Å3_per_atom": 12.65, "magnetic_order": "antiferromagnetic", "kind_of_order_is_decided_in_this_method": true, "net_moment_μB_per_formula_unit": 0.0, "band_gap_with_spin_orbit_eV": 1.07, "dimensions_of_bonding": 3, "is_polar": false, "nearest_neighbours_Å": {"Fe–O": 1.92, "Pu–O": 2.0, "In–O": 2.1}, "neighbours": {"Fe": "6 O (2 at 1.92 and 4 at 2.12 Å) [FeO₆ octahedron, uneven bonds, angles 74 to 106°]", "In": "6 O (2 at 2.10, 2 at 2.15 and 2 at 2.23 Å) [InO₆ octahedron, angles 76 to 99°]", "Pu": "6 O (4 at 2.00 and 2 at 2.02 Å) [PuO₆ octahedron, angles 79 to 101°]", "O1": "1 Fe at 1.92 Å and 2 In at 2.10 Å", "O2": "1 Pu at 2.02 Å and 2 In at 2.15 Å", "O3": "1 Pu at 2.00 Å, 1 Fe at 2.12 Å and 1 In at 2.23 Å"}, "shortest_distances_of_other_pairs_Å": {"In–In": 3.08, "Fe–Pu": 3.23, "Fe–In": 3.69, "In–Pu": 3.75}, "lowest_mixture_of_other_formulas": [{"formula": "In2O3", "space_group": "Ia-3", "share_of_atoms": 0.417, "formation_energy_eV_per_atom": -1.94, "structure_is_from": "the Materials Project"}, {"formula": "PuO2", "space_group": "Fm-3m", "share_of_atoms": 0.25, "formation_energy_eV_per_atom": -3.613, "structure_is_from": "the Materials Project"}, {"formula": "Fe2O3", "space_group": "R-3c", "share_of_atoms": 0.208, "formation_energy_eV_per_atom": -1.703, "structure_is_from": "the Materials Project"}, {"formula": "O2", "share_of_atoms": 0.125}], "energy_above_that_mixture_meV_per_atom": 147}, "notes_on_the_results": {"notes": ["Through its 6 O, Fe shares edges with 2 Pu, and corners with 8 In. Through its 6 O, In shares edges with 2 In, and corners with 4 Fe and 4 Pu. Through its 6 O, Pu shares edges with 2 Fe, and corners with 8 In.", "Occupations of the d and f shells' natural orbitals, out of 1 for each spin, with U = 2.5 eV on Fe and 1 eV on Pu: Fe, majority 1.00 × 2, 0.99 × 2, 0.97 and minority 0.26, 0.22, 0.15, 0.10, 0.05; Pu, majority 0.99, 0.56, 0.49, 0.48, 0.26 × 2, 0.22 and minority 0.36, 0.33, 0.32, 0.23, 0.17, 0.14, 0.01. These 5f orbitals are found without spin–orbit coupling, which would mix them, so the real states are combinations of them.", "The electrons with a U may settle in several states, and this is the lowest that a search found in this cell."]}, "run_times": {"relaxation_and_ground_state": ["The learned potential PET-OMat, first guess at the structure, which DFT may not use (12 atoms): 9 s on 4 vCPUs (AMD EPYC).", "r²SCAN+U single point, 17 runs: from 12 s (12 atoms, 96 k-points, light settings) to 2.8 min (24 atoms, 48 k-points, spin-polarised, light settings) on 4 vCPUs (Intel Xeon), summing to 19 min.", "r²SCAN+U single point, 6 runs (spin-polarised): from 11 s (24 atoms, 48 k-points, light settings) to 29 s (48 atoms, 24 k-points, light settings) on 16 vCPUs, summing to 1.9 min.", "r²SCAN+U search for the lowest filling of the orbitals, 3 runs (spin-polarised, light settings): from 23 s (12 atoms, 3×3×3 k-mesh) to 28 s (24 atoms, 12 k-points) on 4 vCPUs (Intel Xeon), summing to 79 s.", "r²SCAN+U relaxation, 2 runs (12 atoms, spin-polarised, 8 steps): 43 s (128 k-points) and 97 s (256 k-points) on 16 vCPUs (AMD EPYC).", "r²SCAN+U single point with band energies, 3 runs (24 atoms, spin-polarised): from 21 s (128 k-points, bands at 21 k-points) to 42 s (128 k-points, bands at 93 k-points) on 16 vCPUs, summing to 92 s.", "r²SCAN+U+SOC single point with band energies (24 atoms, 24 k-points, bands at 14 k-points): 3.4 min on 16 vCPUs (Intel Xeon).", "Together these used 3.8 vCPU-hours."]}}